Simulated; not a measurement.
{"formula": "Rb3Tl2US6", "space_group": "C2/m", "property": "plasma frequency and Fermi velocity", "method": {"name": "r²SCAN+rVV10", "program": "The DFT code and BoltzTraP2 26.3.1", "known_error": "In our tests on 28 metals, its plasma frequencies missed the measured ones by 13% in the median and were mostly too high, most of all in the magnets Fe and FeSn, at 1.7 and 2.6 times the measured."}, "notes": ["BoltzTraP2 interpolated the bands from 10814 irreducible k-points. The sums over the Fermi surface are at 300 K, without spin–orbit coupling. The plasma frequency is Drude's, unscreened. All electrons are taken to have one mean free path λ, which isn't calculated. Correlations that make electrons heavier are left out.", "In reality an actinide's 5f bands are much changed by spin–orbit coupling and by correlation, which are left out, so these figures are only a rough guide wherever those bands reach the Fermi level.", "These are the figures of the magnetic order that is given, and can change much with that order.", "The remaining notes are on the crystal's structure and ground state.", "A partly filled 5f shell has several states in r²SCAN, and a calculation can end in one that is up to 0.1 eV per atom above the lowest, with another gap and another ranking of the magnetic orders.", "The ground state's moments on uranium are the spins alone, without the orbital moments that spin–orbit coupling brings. The real moments on uranium, and their order, may be quite different, or they may vanish.", "r²SCAN puts the filled 5f levels of uranium too high and the empty ones too low, which can close a gap, and then makes its magnetic order unreliable."], "caution": "Some of these results are doubtful; see the notes after them.", "values": {"plasma_frequency_eV": 0.84, "rms_fermi_velocity_1e5_m_per_s": 1.91, "resistivity_times_mean_free_path_1e-16_ohm_m2": 151, "lowest_plasma_frequency_eV": 0.1, "highest_plasma_frequency_eV": 1.14, "resistivity_times_mean_free_path_along_best_axis_1e-16_ohm_m2": 86.1, "resistivity_times_mean_free_path_along_worst_axis_1e-16_ohm_m2": null, "spin_polarisation_of_current_percent": -72}, "structure": {"cell": {"a": 7.384, "b": 12.66, "c": 7.751, "beta": 107.84}, "sites": [["Rb", "2a", 0, 0, 0], ["Rb", "4g", 0, 0.3169, 0], ["Tl", "4h", 0, 0.1634, 0.5], ["U", "2d", 0, 0.5, 0.5], ["S", "4i", 0.2825, 0, 0.7061], ["S", "8j", 0.2107, 0.3542, 0.6964]], "relaxed_in": "r²SCAN+rVV10", "starting_structure": "a calculated one from the Alexandria database"}, "ground_state": {"method": "r²SCAN+rVV10", "program": "dft", "energy_above_hull_meV_per_atom": 60, "magnetic_order": "ferromagnetic", "kind_of_order_is_decided_in_this_method": false}, "notes_on_the_results": {"notes": ["The plasma frequency is 1.14 eV along a, 0.90 along b and 0.10 normal to the ab plane, with a root mean square of 0.84.", "The resistivity times λ is 86.1 × 10⁻¹⁶ Ω m² along a, 123 along b and 7700 normal to the ab plane, with a harmonic mean of 151. A product of over 999 isn't given as a value, since it is only rough, and the k-mesh's noise can make it far too low.", "The mean plasma frequency is 0.31 eV for the majority spin and 0.78 eV for the minority spin, which add in squares. In these sums the two spins have 0.10 and 0.11 states per eV and atom, with root-mean-square velocities of 1.04 and 2.43 × 10⁵ m/s. With one relaxation time, the current's spin polarisation is 72%, in favour of the minority spin.", "A plasma frequency under 0.2 eV may be mostly the k-mesh's noise.", "In this method it has few carriers, whose number rests on a slight overlap of the bands, so these figures are only rough.", "The remaining notes are on the crystal's structure and ground state.", "The magnetic order is undecided, since the lowest states are too close to rank with confidence. DFT often gives a metal weak moments that the real one lacks, so this one's may not be real.", "Spin–orbit coupling takes the ground state's density of states at the Fermi level from 0.24 to 0.31 per eV per atom."]}, "run_times": {"this_property": ["r²SCAN+rVV10 single point with band energies, 26 runs (12 atoms, 294 k-points, spin-polarised): from 17 s (bands at 185 k-points) to 3.1 min (bands at 901 k-points) on 16 vCPUs, summing to 32 min.", "BoltzTraP2, band interpolation and Boltzmann transport, 4 runs (12 atoms, 4 bands): from 2 s (185 irreducible k-points) to 10 s (1,379 irreducible k-points) on 4 vCPUs (AMD EPYC), summing to 19 s.", "BoltzTraP2, band interpolation and Boltzmann transport, 2 runs (12 atoms, 4 bands): 32 s (3,744 irreducible k-points) and 6.8 min (10,814 irreducible k-points) on 32 vCPUs (Intel Xeon).", "Together these used 12 vCPU-hours."]}}